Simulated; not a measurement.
{"fragment": "AlH2Cl", "formula": "AlH2Cl", "face": "Cu(111)", "about": "Part of a network of reactions for the thermal atomic layer deposition of Cu on itself. The slab was cut from the crystal at rev-vdW-DF2's lattice (a = 3.608 Å), and is 6.2 Å thick, with its lowest 50% of atoms held. In rev-vdW-DF2's tests of this slab with Cl, CO and an adatom, a finer k-mesh than the energies' moved an energy of adsorption by up to 0.02 eV (1.4%), a wider cell (where the site was the same) by 0.03 eV (2.2%), and more held layers by 0.04 eV (3.0%), where the percentages are of those energies' mean size.", "method": "Plane-wave PAW DFT. rev-vdW-DF2 made the structures and vibrations, from starts that learned potentials proposed, and r²SCAN+rVV10, optB88-vdW and RPBE are single points on those structures. optB88-vdW is close kin to rev-vdW-DF2, so their agreement shows little, and RPBE has no dispersion, so it binds large fragments too weakly. A star marks what is adsorbed. Each fragment is alone in its cell on a clean face, where a film that grows is crowded and rough. Energies are electronic, with no zero-point energy unless they say so. The slab is Cu64, with its lowest 32 atoms held, in a cell of 0.90 nm² by 22.5 Å, with a dipole correction. Its k-mesh is 2×2 shifted for structures and 4×4 shifted for energies, which are extrapolated from a Gaussian smearing of 0.2 eV. Each energy had a search for lower electronic states. rev-vdW-DF2's also tested for a magnet, and the other methods have spin only where it found one. Free molecules and solids were relaxed in rev-vdW-DF2 too, in cells and meshes of their own, and each method has one cutoff for them and the slab. Atoms count as bonded within 1.22 times the sum of their covalent radii plus 0.1 Å, and hollows of different stacking aren't told apart. Wavenumbers are with the slab held still, so by the reduced mass the stretch of a bond to one of its atoms is too low, by up to about half where that atom is much the lighter.", "search": "The learned potential PET-MAD relaxed 40 starts, which were made by docking it at random sites. It then tried 16 changes to the lowest. Another learned potential relaxed 96 more starts. DFT relaxed 5 of the proposed structures.", "known_errors": ["Against 9 binding energies of H, O and small molecules on Ru, Rh and Ir, derived from measurements, the mean absolute error was 0.33 eV (29% of the mean size) in rev-vdW-DF2, 0.49 (43%) in r²SCAN+rVV10, 0.33 (29%) in optB88-vdW and 0.29 (25%) in RPBE. In rev-vdW-DF2, all of them were too strong. RPBE's error is mostly that of NH₃ and two alkanes, which it binds too weakly or not at all. In rev-vdW-DF2, 7 differences between them of over 0.2 eV (0.61 on average) were 25% off, and 100% had the right sign. So rev-vdW-DF2 missed our pass mark (0.2 eV and 25%, with differences under 50% off and 85% right in sign). Trends between faces are barely tested. No measured case had a halogen, a precursor or a large ligand, or was on Mo or a compound.", "In all 26 whole reactions that were checked against tabulated enthalpies (of metal halides, carbonyls and RuO₄), all four methods put the way from the gaseous precursor to the film too far uphill, by a mean 1.6 to 1.9 eV a molecule (47% to 57% of the mean size). Their spread doesn't show this error, and how it's shared among the steps is unknown.", "A random 75 early fragments were searched again, about three times as hard and from another seed. In rev-vdW-DF2 that found a state over 0.1 eV lower (3% of a mean formation energy) in 6 of them, by at most 0.8 eV. The larger ones among them had had about 50 to 65 starts on PET-MAD, where later ones have 112."], "first_starts_that_became_something_else_on_PET-MAD": {"AlCl* + 2 H*": 12, "AlHCl* + H*": 11}, "adsorption_energy_eV": {"reaction": "AlH2Cl(g) → AlH2Cl*", "rev-vdW-DF2": -1.62, "r²SCAN+rVV10": -2.11, "optB88-vdW": -1.53, "RPBE": -1.0, "range": "1.11 eV, 71% of their mean size (0.58 eV without RPBE)", "signs": "agree"}, "formation_energy_eV": {"reaction": "Al(solid) + HCl(g) + 0.5 H2(g) → AlH2Cl*", "rev-vdW-DF2": -1.8, "r²SCAN+rVV10": -2.21, "optB88-vdW": -1.93, "RPBE": -1.21, "range": "1.00 eV, 56% of their mean size (0.41 eV without RPBE)", "signs": "agree"}, "desorption": {"about": "Whole, by detailed balance with an ideal gas, assuming that every collision sticks with no barrier, on 15 sites a nm². It may react sooner. The adsorbate's atoms vibrate harmonically on a rigid slab, with imaginary modes and those under 50 cm⁻¹ raised to that, which understates the entropy of what is loosely bound.", "°C": [200, 300, 400], "rev-vdW-DF2_zero_point_change_on_adsorbing_eV": 0.04, "free_energy_of_adsorption_at_10_Pa_eV": {"rev-vdW-DF2": [-0.38, -0.13, 0.12], "r²SCAN+rVV10": [-0.86, -0.62, -0.37], "optB88-vdW": [-0.29, -0.04, 0.21], "RPBE": [0.24, 0.49, 0.74]}, "log10_rate_constant_per_s": {"rev-vdW-DF2": [0.0, 2.9, 4.8], "r²SCAN+rVV10": [-5.2, -1.4, 1.2], "optB88-vdW": [0.9, 3.6, 5.5], "RPBE": [6.6, 8.3, 9.5], "range": [11.8, 9.7, 8.3], "range_without_RPBE": [6.1, 5.0, 4.3]}}, "in_rev-vdW-DF2": {"bonded": "Al to 3 Cu; H to 1 Cu (×2)", "bonds_to_the_slab_Å": {"Al1–Cu(s)": [2.45, 2.45, 2.46], "H3–Cu(s)": [1.64], "H4–Cu(s)": [1.64]}, "own_bonds_Å": {"Al1–Cl2": 2.1, "Al1–H3": 1.76, "Al1–H4": 1.76}, "bader_charge_e": 0.24, "bader_charges_e": {"Al1": 2.1, "Cl2": -0.8, "H3": -0.53, "H4": -0.53}, "work_function_eV": {"clean": 5.02, "with_it": 5.37}, "d_band_centre_of_the_bonded_atoms_when_clean_eV": -2.44, "largest_move_of_a_slab_atom_Å": 0.11, "wavenumbers_cm-1": "44 45 129 180 190 331 457 542 1078 1121 1333 1344", "poses_and_their_eV_above_it_on_the_structures_mesh": [["Al to 3 Cu; H to 1 Cu (×2)", 0.0], ["Al to 3 Cu; Cl to 1 Cu; H to 1 Cu", 0.21]], "structure_Å": "Al1 0.00 0.00 1.94; Cl2 0.70 -0.38 3.89; H3 -1.61 -0.68 1.69; H4 -0.23 1.73 1.69; Cu(s) 1.25 -0.73 -0.04; Cu(s) -0.04 1.58 0.07; Cu(s) -1.39 -0.76 0.07"}, "run_times": ["a search for a fragment's poses with the learned potential PET-MAD (68 atoms): 237 s on 16 vCPUs (Intel Xeon).", "relaxations with a learned potential, and not DFT (68 atoms): 15 s on one shared H100.", "rev-vdW-DF2 relaxation of a slab, 6 runs (64 to 68 atoms): 33 to 174 s each on 16 vCPUs (AMD EPYC, Intel Xeon).", "rev-vdW-DF2 single point on a slab, with a search for lower electronic states, 3 runs (64 to 68 atoms): 61 to 339 s each on 16 vCPUs (AMD EPYC, Intel Xeon).", "r²SCAN+rVV10 single point on a slab, with a search for lower electronic states, 2 runs (64 to 68 atoms): 156 to 301 s each on 16 vCPUs (AMD EPYC, Intel Xeon).", "optB88-vdW single point on a slab, with a search for lower electronic states, 2 runs (64 to 68 atoms): 51 to 59 s each on 16 vCPUs (AMD EPYC).", "RPBE single point on a slab, with a search for lower electronic states, 2 runs (64 to 68 atoms): 42 to 56 s each on 16 vCPUs (AMD EPYC, Intel Xeon).", "rev-vdW-DF2 force constants of an adsorbate by finite differences in the DFT code (68 atoms): 290 s on 16 vCPUs (AMD EPYC)."]}